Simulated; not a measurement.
{"formula": "ZrRh3Al2", "space_group": "P4/mmm", "property": "relaxed structure and formation energy", "method": {"name": "r²SCAN", "program": "dft", "known_error": "On alloys and other crystals with few anions or none in our tests, it missed measured formation enthalpies by 0.05 eV per atom and volumes by 1.5% on average. Its competing phases and elements may have used any of our builds. Put on one zero, their energies agreed within 0.13 meV per atom in nine of ten, but about one magnetic run in fifty ended in another state."}, "notes": ["A learned potential took the relaxation's first steps, and DFT finished it. No distortion of lower symmetry was looked for, except any that an order of spins or orbitals brings, so the crystal may be unstable against one.", "The hull is built from a list of measured and predicted phases of these elements, in the same method. Most of those were relaxed by a learned potential and then loosely by DFT, which in a few left the potential's cell as it was.", "In our tests the cohesive energies of 22 transition metals missed by 0.4 eV per atom on average, and a compound carries its elements' errors in proportion.", "The states at the Fermi level are averaged over about 0.1 eV.", "A label such as Rh1 counts that element's sites, in the structure's order.", "The formation energy is relative to ω-Zr (lower in r²SCAN than its usual form), fcc Rh and fcc Al.", "Our list of phases has no other structure of this formula, so none was compared."], "structure": {"cell": {"a": 2.979, "c": 9.89}, "sites": [["Zr", "1a", 0, 0, 0], ["Rh", "1d", 0.5, 0.5, 0.5], ["Rh", "2h", 0.5, 0.5, 0.1962], ["Al", "2g", 0, 0, 0.3451]], "relaxed_in": "r²SCAN", "before_relaxation": {"source": "a calculated one from the Alexandria database", "space_group": "P4/mmm", "cell": {"a": 3.008, "c": 9.921}, "sites": [["Zr", "1a", 0, 0, 0], ["Rh", "1d", 0.5, 0.5, 0.5], ["Rh", "2h", 0.5, 0.5, 0.1941], ["Al", "2g", 0, 0, 0.3442]]}}, "values": {"formation_energy_eV_per_atom": -1.033, "energy_above_hull_meV_per_atom": 52, "cohesive_energy_eV_per_atom": 5.9, "band_gap_eV": 0.0, "states_at_fermi_level_per_eV_per_atom": 0.42, "unenhanced_sommerfeld_coefficient_mJ_per_K2_per_mol_of_atoms": 0.98, "density_g_per_cm3": 8.59, "volume_Å3_per_atom": 14.63, "magnetic_order": "none", "dimensions_of_bonding": 3, "is_polar": false, "nearest_neighbours_Å": {"Rh–Al": 2.57, "Zr–Rh": 2.86}, "neighbours": {"Zr": "8 Rh at 2.86 Å and 4 Zr at 2.98 Å", "Rh1": "8 Al at 2.60 Å and 6 Rh (4 at 2.98 and 2 at 3.00 Å)", "Rh2": "4 Al at 2.57 Å, 4 Zr at 2.86 Å and 5 Rh (4 at 2.98 and 1 at 3.00 Å)", "Al": "8 Rh (4 at 2.57 and 4 at 2.60 Å) and 5 Al (4 at 2.98 and 1 at 3.06 Å)"}, "shortest_distances_of_other_pairs_Å": {"Zr–Al": 3.41}, "lowest_mixture_of_other_formulas": [{"formula": "Rh2ZrAl", "space_group": "I4/mmm", "share_of_atoms": 0.667, "formation_energy_eV_per_atom": -1.044, "structure_is_from": "OQMD"}, {"formula": "RhAl", "space_group": "Pm-3m", "share_of_atoms": 0.333, "formation_energy_eV_per_atom": -1.167, "structure_is_from": "the Materials Project"}], "energy_above_that_mixture_meV_per_atom": 52}, "notes_on_the_results": {"notes": ["No lower state came from starting with parallel or opposed spins."]}, "run_times": {"relaxation_and_ground_state": ["The learned potential PET-MAD, first guess at the structure, which DFT may not use (6 atoms): 14 s on 4 vCPUs (AMD EPYC).", "r²SCAN single point, 11 runs: from 6 s (6 atoms, 400 k-points, light settings) to 20 s (12 atoms, 200 k-points, spin-polarised, light settings) on 4 vCPUs (AMD EPYC), summing to 2.0 min.", "r²SCAN relaxation (6 atoms, 432 k-points, 6 steps): 12 s on 4 vCPUs (AMD EPYC).", "r²SCAN single point with band energies (6 atoms, 484 k-points, bands at 241 k-points): 11 s on 4 vCPUs (AMD EPYC).", "Together these used 10 vCPU-minutes."]}}